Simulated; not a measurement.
{"formula": "C14H9ClN2O2S", "space_group": "P-1", "property": "effective masses", "method": {"name": "r²SCAN+rVV10 without spin–orbit coupling or phonons, as the bare bands' conductivity masses, averaged over each edge's carriers at 300 K", "program": "The DFT code and BoltzTraP2 26.3.1"}, "notes": ["A carrier's mass is the harmonic mean over directions.", "The distance to the next band is the least at one k-point, among the states within 0.1 eV of the edge.", "A density-of-states mass gives the effective density of states at 300 K, and can lie under the conductivity mass where a band isn't parabolic.", "Values are capped at 50 mₑ. A heavier mass is only rough, and the interpolation's noise can make it far too light.", "Coordinates of k are in the reciprocal axes of the conventional cell.", "The remaining notes are on the crystal's structure and ground state.", "In a crystal of molecules, the gap in r²SCAN+rVV10 was typically 35 to 45% narrower than by G₀W₀ in our tests."], "structure": {"cell": {"a": 7.372, "b": 7.173, "c": 12.965, "alpha": 104.99, "beta": 91.11, "gamma": 112.71}, "sites": [["C", "2i", -0.0015, 0.2435, 0.3823], ["C", "2i", 0.0321, 0.7724, 0.7271], ["C", "2i", 0.0656, 0.7502, 0.4515], ["C", "2i", 0.0838, 0.7397, 0.259], ["C", "2i", 0.1235, 0.2468, 0.2125], ["C", "2i", 0.1746, 0.7621, 0.3593], ["C", "2i", 0.1928, 0.7556, 0.1733], ["C", "2i", 0.1879, 0.2745, 0.4278], ["C", "2i", 0.3093, 0.2808, 0.261], ["C", "2i", 0.3454, 0.2926, 0.3683], ["C", "2i", 0.376, 0.7999, 0.3703], ["C", "2i", 0.3933, 0.7868, 0.1811], ["C", "2i", 0.4798, 0.8104, 0.283], ["C", "2i", 0.4871, 0.215, 0.9102], ["H", "2i", 0.0715, 0.2894, 0.7545], ["H", "2i", 0.1028, 0.2386, 0.1282], ["H", "2i", 0.1758, 0.7956, 0.7634], ["H", "2i", 0.3487, 0.2229, 0.8858], ["H", "2i", 0.3654, 0.1634, 0.7072], ["H", "2i", 0.4317, 0.6491, 0.0207], ["H", "2i", 0.4488, 0.8199, 0.4482], ["H", "2i", 0.4896, 0.3133, 0.4024], ["H", "2i", 0.4528, 0.0753, 0.9377], ["O", "2i", 0.0947, 0.3472, 0.9413], ["O", "2i", 0.1851, 0.817, 0.0071], ["N", "2i", 0.0877, 0.74, 0.0726], ["N", "2i", 0.1398, 0.7683, 0.5473], ["S", "2i", 0.1844, 0.2869, 0.5621], ["Cl", "2i", 0.5035, 0.3132, 0.1843]], "relaxed_in": "r²SCAN+rVV10", "starting_structure": "a measured one from the Crystallography Open Database"}, "values": {"electron_mass_mₑ": 13, "electron_masses_by_direction_mₑ": {"along [111]": 7.3, "at 5° from b": 12, "at 30° from a": "over 50"}, "electron_density_of_states_mass_mₑ": 10, "effective_density_of_conduction_states_at_300_K_per_cm3": 8.2e+20, "conduction_bottom_at": "zone-boundary point k = (0.5, −0.5, 0.5)", "distance_to_the_next_conduction_band_eV": 0.04, "hole_mass_mₑ": 21, "hole_masses_by_direction_mₑ": {"at 12° from [10−1]": 8.5, "at 10° from b": 40, "at 28° from the normal to the bc plane": "over 50"}, "hole_density_of_states_mass_mₑ": 15, "effective_density_of_valence_states_at_300_K_per_cm3": 1.4e+21, "valence_top_at": "near k = (−0.32, 0.17, 0.44)", "distance_to_the_next_valence_band_eV": 0.06}, "ground_state": {"method": "r²SCAN+rVV10", "program": "dft", "energy_above_hull_meV_per_atom": 365, "magnetic_order": "none"}, "notes_on_the_results": {"notes": ["Electrons, whose edge lies at the zone-boundary point k = (0.5, −0.5, 0.5): 7.32 mₑ along [111], 12.1 at 5° from b and 140 at 30° from a, with a harmonic mean of 13.3. Their density-of-states mass, with all bands and valleys, is 10.2 mₑ. At the edge's own wavevector, the next band lies 0.21 eV higher. Among the states within 0.1 eV of the edge, that vertical distance falls to about 0.04 eV.", "Holes, whose edge lies at a point near k = (−0.32, 0.17, 0.44): 8.49 mₑ at 12° from [10−1], 40.3 at 10° from b and 400 at 28° from the normal to the bc plane, with a harmonic mean of 20.7. Their density-of-states mass, with all bands and valleys, is 14.6 mₑ. At the edge's own wavevector, the next band lies 0.15 eV lower. Among the states within 0.1 eV of the edge, that vertical distance falls to about 0.06 eV.", "The remaining notes are on the crystal's structure and ground state.", "Its volume ends 7% smaller than in the measured structure from which it began. The calculation leaves out thermal and zero-point expansion."], "on_the_method": {"known_error": "We have no test on crystals of molecules or on bands as narrow as its electrons' and holes', whose masses depend strongly on the functional, and whose real carriers often hop as small polarons."}}, "run_times": {"this_property": ["r²SCAN+rVV10 single point with band energies, 5 runs (58 atoms, 18 k-points): from 12 s (bands at 2 k-points) to 83 s (bands at 320 k-points) on 16 vCPUs (Intel Xeon), summing to 4.3 min.", "BoltzTraP2, band interpolation and Boltzmann transport (58 atoms, 5 bands, 306 irreducible k-points): 2 s on 4 vCPUs (AMD EPYC).", "Together these used 69 vCPU-minutes."]}}